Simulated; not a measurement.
{"formula": "LuCuIn", "space_group": "P-62m", "property": "electric field gradients and quadrupole couplings", "method": {"name": "r²SCAN", "program": "dft", "known_error": "In our tests on 74 crystals, 83 quadrupole couplings of various elements lay typically 10% from the measured ones, and within 25% four times in five, though small ones can be far off."}, "notes": ["The gradients are for atoms at rest. Vzz is the tensor's principal value of largest size. A coupling is the size of eQVzz/h, for the isotope's tabulated quadrupole moment Q (Stone, IAEA, INDC(NDS)-0833, 2021). A site's number counts its element's sites in the structure's order.", "Spin–orbit coupling is left out, which can move the gradients at and beside Lu and In. In our tests it moved some heavy elements' by next to nothing, and Bi's in Bi₂Se₃ by over half."], "caution": "Some of these results are doubtful; see the notes after them.", "structure": {"cell": {"a": 7.372, "c": 3.789}, "sites": [["Lu", "3f", 0.4086, 0, 0], ["Cu", "1a", 0, 0, 0], ["Cu", "2d", "1/3", "2/3", 0.5], ["In", "3g", 0.7415, 0, 0.5]], "relaxed_in": "r²SCAN", "starting_structure": "a calculated one from the Open Quantum Materials Database"}, "values": {"sites": {"Lu": {"Vzz_1e21_V_per_m2": -7.91, "asymmetry": 0.66, "isotope": "175Lu", "quadrupole_coupling_size_MHz": 668, "highest_NQR_line_MHz": 136}, "Cu1": {"Vzz_1e21_V_per_m2": 2.43, "asymmetry": 0.0, "Vzz_axis": "along c", "isotope": "63Cu", "quadrupole_coupling_size_MHz": 12.9, "highest_NQR_line_MHz": 6.45}, "Cu2": {"Vzz_1e21_V_per_m2": 2.23, "asymmetry": 0.0, "Vzz_axis": "along c", "isotope": "63Cu", "quadrupole_coupling_size_MHz": 11.9, "highest_NQR_line_MHz": 5.94}, "In": {"Vzz_1e21_V_per_m2": -6.82, "asymmetry": 0.23, "isotope": "115In", "quadrupole_coupling_size_MHz": 127, "highest_NQR_line_MHz": 21.1}}}, "ground_state": {"method": "r²SCAN", "program": "dft", "energy_above_hull_meV_per_atom": 0, "magnetic_order": "none"}, "notes_on_the_results": {"notes": ["At Cu1, a coarser mesh of k-points changes the gradient by 13%.", "By Löwdin's projections, Cu1's d orbitals hold 9.71 electrons, and dxy + dx²−y² − (dxz + dyz)/2 − dz² is 0.00, with z along the axis of Vzz; Cu2's d orbitals hold 9.68 electrons, and dxy + dx²−y² − (dxz + dyz)/2 − dz² is −0.01, with z along the axis of Vzz. These counts move charge from anions to cations, so they compare only between sites with like neighbours, and to about 0.03 electron. A positive imbalance makes Vzz more positive, but uneven p orbitals, which aren't counted, often outweigh it.", "At Lu and In, a coarser mesh of k-points may change the gradient by up to a quarter, or by 0.04 × 10²¹ V/m² where it is small."]}, "run_times": {"this_property": ["r²SCAN single point with electric field gradients (9 atoms, 2,662 k-points): 37 s on 16 vCPUs (AMD EPYC).", "r²SCAN single point with electric field gradients (9 atoms, 1,377 k-points): 84 s on 4 vCPUs (AMD EPYC).", "r²SCAN single point (9 atoms, 637 k-points): 70 s on 4 vCPUs (AMD EPYC).", "Together these used 20 vCPU-minutes."]}}